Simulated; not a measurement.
{"formula": "MnNi3Al4", "space_group": "Pmmm", "property": "magnetic ground state among collinear orders", "method": {"name": "r²SCAN", "program": "dft", "known_error": "On metals of V to Ni other than oxides and halides in our tests, it told rightly whether a magnet has a net moment or is an antiferromagnet in 82 of 96, made strong magnets' net moments 14% too large on average, and gave moments to 13 of 22 that have no magnetic order. Its competing phases and elements may have used any of our builds. Put on one zero, their energies agreed within 0.13 meV per atom in nine of ten, but about one magnetic run in fifty ended in another state."}, "notes": ["The moments are spins alone, and a site's is that within a sphere whose radius is about 0.4 of its atom's shortest bond.", "A label such as Ni1 counts that element's sites, in the structure's order.", "Plain r²SCAN's moments in the antiferromagnetic metals that we tested were about right where the measured ones are large, but 1 to 2 μB too high where those are about 2 μB or less. Plain r²SCAN also gives moments, small or large, to many metals that have no magnetic order."], "caution": "Some of these results are doubtful; see the notes after them.", "structure": {"cell": {"a": 2.839, "b": 4.139, "c": 8.279}, "sites": [["Mn", "1a", 0, 0, 0], ["Ni", "1c", 0, 0, 0.5], ["Ni", "2r", 0, 0.5, 0.2489], ["Al", "1f", 0.5, 0.5, 0], ["Al", "1h", 0.5, 0.5, 0.5], ["Al", "2s", 0.5, 0, 0.2589]], "relaxed_in": "r²SCAN", "starting_structure": "a calculated one from the Alexandria database"}, "values": {"magnetic_order": "antiferromagnetic", "kind_of_order_is_decided_in_this_method": true, "net_moment_μB_per_formula_unit": 0.0, "site_moments_μB": {"Mn": [2.76, -2.76], "Ni1": [0.06, -0.06], "Ni2": [0.09, -0.09], "Al1": [0.05, -0.05, 0.0], "Al3": [0.03, -0.03, 0.0]}, "list_of_orders": [{"order": "spins opposed in none of the Mn–Mn pairs at 2.83 Å, none at 4.14 Å and all at 8.28 Å", "energy_meV_per_magnetic_atom": -8.1}, {"order": "spins opposed in none of the Mn–Mn pairs at 2.83 Å, none at 4.14 Å and half at 8.28 Å", "energy_meV_per_magnetic_atom": -1.7}, {"order": "parallel spins", "energy_meV_per_magnetic_atom": 0}, {"order": "spins opposed in none of the Mn–Mn pairs at 2.83 Å, all at 4.14 Å and all at 8.28 Å", "energy_meV_per_magnetic_atom": 8.8}, {"order": "the ground state's order (spins opposed in half of the Mn–Mn pairs at 2.83 Å, none at 4.14 Å and none at 8.28 Å)", "energy_meV_per_magnetic_atom": 9.0}, {"order": "spins opposed in all of the Mn–Mn pairs at 2.83 Å, all at 4.14 Å and none at 8.28 Å", "energy_meV_per_magnetic_atom": 91}]}, "ground_state": {"method": "r²SCAN", "program": "dft", "energy_above_hull_meV_per_atom": 46}, "notes_on_the_results": {"notes": ["By their coarse meshes of k-points, the list's energies can be several meV off.", "Another structure of this formula, one built by analogy with a form of MnFe₃Al₄, in space group P4/mmm, lies 39 meV per atom below the crystal.", "Spins are opposed in half of the Mn–Mn pairs at 2.84 Å. The spins form (100) layers 2.8 Å apart, two up and two down.", "This is the lowest state found from 16 collinear starts. The list's distances and energies, per Mn, are from rougher runs with fewer k-points, on the structure relaxed from parallel spins. With the two compared states relaxed and with the full k-points, this state lies 11.0 meV per Mn below parallel spins. The order that is lowest in the list ends 0.6 meV per Mn above this one. The list leaves out further states, from +24 up.", "By our own fit to the orders' energies, the couplings compete. So a non-collinear order, which this search leaves out, may be lower.", "In its magnetic order, a distortion shifts atoms by up to 0.05 Å, which is averaged out in the structure that is given."]}}